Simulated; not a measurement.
{"formula": "Ca3Cu3Zn", "space_group": "C2/m", "property": "Bader charges", "method": {"name": "r²SCAN, with Bader's analysis of the density", "program": "our DFT code", "known_error": "In our tests on over 100 crystals, our DFT code's and VASP's mean charges of an element differed by 0.01 e in the median, and by about 0.3 e at most, in perchlorates, where our DFT code's match a calculation with all the electrons."}, "notes": ["Sites are numbered by element in the order of the structure's list, and are given only where an element's atoms differ by 0.05 e or more.", "A Bader charge is not an oxidation state: in a salt it's usually smaller, and in an alloy it also counts how the atoms share the space.", "Our own script averages the atoms' charges, and gives any maximum of the density on a bond between two like atoms of a non-metal or metalloid to those atoms.", "Electrons between the atoms, as in an electride, count as an atom's unless the density has a maximum there."], "values": {"mean_charges_e": {"Ca": 1.31, "Cu": -1.14, "Zn": -0.51}, "charges_of_unlike_sites_e": {"Cu1": -0.79, "Cu2": -1.32, "Cu3": -1.31}, "mean_basin_volumes_Å3": {"Ca": 15.8, "Cu": 28.0, "Zn": 21.7}}, "structure": {"cell": {"a": 10.67, "b": 4.251, "c": 14.428, "beta": 110.69}, "sites": [["Ca", "4i", 0.0347, 0, 0.385], ["Ca", "4i", 0.1048, 0, 0.9225], ["Ca", "4i", 0.2529, 0, 0.2331], ["Cu", "4i", 0.3723, 0, 0.4616], ["Cu", "4i", 0.4054, 0, 0.9218], ["Cu", "4i", 0.4436, 0, 0.7653], ["Zn", "4i", 0.2537, 0, 0.5972]], "relaxed_in": "r²SCAN", "starting_structure": "a calculated one from the Alexandria database"}, "ground_state": {"method": "r²SCAN", "program": "our DFT code", "energy_above_hull_meV_per_atom": 13, "magnetic_order": "none"}, "notes_on_the_results": {"notes": ["The remaining notes are on the crystal's structure and ground state.", "The crystal lies 13 meV per atom above another structure of this formula, one built by analogy with a form of La₃Cu₃Zn, in space group Cmcm."]}, "run_times": {"this_property": ["Our DFT code, r²SCAN single point with Bader charges (14 atoms, 288 k-points): 29 s on 16 vCPUs (AMD EPYC)."]}}